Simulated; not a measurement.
{"formula": "ScP3O9", "space_group": "Cc", "property": "Seebeck coefficient against doping and temperature", "of": {"carriers": "holes"}, "method": {"name": "Boltzmann equation at a constant relaxation time, on HSE06's bands with spin–orbit coupling, as our own script fitted them to its levels and r²SCAN's", "program": "The DFT code and BoltzTraP2 26.3.1", "known_error": "In our only tests with gaps over 1 eV in r²SCAN, on three oxides and TiCoSb, whose gaps reach 2.2 eV, it fell short of all 14 measured coefficients, typically by a third."}, "notes": ["BoltzTraP2 interpolated the bands from 80 k-points that symmetry leaves distinct, and misses further points near the edges by about 3 meV.", "Each mass is that of one parabolic band with as many holes and the same conductivity or Seebeck coefficient.", "The values without an axis are for grains of all orientations side by side. In so low a symmetry the axes are the conductivity's principal ones, which are found anew at each doping and temperature.", "While one sign of carrier conducts, the coefficient depends on how the relaxation time changes with energy, and not on its length. The second set of values has scattering in proportion to the density of states, which in doped crystals missed measurements by more, nearly always falling short, and sometimes had the wrong sign.", "The highest power factor is sought among the dopings of 10¹⁷ to 10²¹ per cm³ that give the coefficient the carriers' own sign, and leave the Fermi level within 0.5 eV of the gap.", "Doping only moves the Fermi level in the static crystal's bands, which is crude at 10²¹ per cm³. Phonon drag and polarons are left out, and whether the crystal can be so doped or so heated isn't calculated.", "The remaining notes are on the crystal's structure and ground state.", "The gap in r²SCAN is typically 20 to 30% too narrow, by our tests."], "caution": "Some of these results are doubtful; see the notes after them.", "structure": {"cell": {"a": 13.619, "b": 6.569, "c": 9.718, "beta": 127.13}, "sites": [["Sc", "4a", 0, 0.2358, 0], ["P", "4a", 0.1439, 0.1044, 0.829], ["P", "4a", 0.2417, 0.4329, 0.7285], ["P", "4a", 0.3543, 0.0851, 0.6691], ["O", "4a", 0.0397, 0.1228, 0.8393], ["O", "4a", 0.1285, 0.0444, 0.2018], ["O", "4a", 0.1536, 0.4182, 0.0952], ["O", "4a", 0.1709, 0.323, 0.7908], ["O", "4a", 0.2599, 0.2615, 0.6295], ["O", "4a", 0.2692, 0.067, 0.0145], ["O", "4a", 0.3621, 0.4905, 0.3824], ["O", "4a", 0.3974, 0.0217, 0.3318], ["O", "4a", 0.4488, 0.1678, 0.653]], "relaxed_in": "r²SCAN", "starting_structure": "a calculated one from the Materials Cloud three-dimensional crystals database, as copied in the data set Massive Atomic Diversity"}, "values": {"net_doping_per_cm3": [1e+18, 1e+19, 1e+20, 1e+21], "seebeck_coefficient_microvolt_per_K": {"300 K": [720, 522, 325, 131], "600 K": [768, 570, 371, 170], "900 K": [795, 597, 398, 197]}, "seebeck_coefficient_with_scattering_by_density_of_states_microvolt_per_K": {"300 K": [657, 459, 265, 98], "600 K": [745, 546, 349, 155], "900 K": [782, 584, 385, 187]}, "seebeck_coefficient_by_axis_microvolt_per_K": {"best conducting": {"300 K": [730, 532, 334, 134], "600 K": [766, 567, 368, 165], "900 K": [788, 590, 391, 189]}, "second": {"300 K": [705, 507, 310, 123], "600 K": [772, 573, 375, 178], "900 K": [802, 604, 406, 207]}, "third": {"300 K": [708, 510, 314, 127], "600 K": [777, 578, 380, 184], "900 K": [816, 618, 420, 223]}}, "conductivity_over_relaxation_time_1e18_per_ohm_m_s": {"300 K": [0.0056, 0.055, 0.54, 4.5], "600 K": [0.0032, 0.032, 0.32, 2.8], "900 K": [0.0022, 0.022, 0.22, 1.9]}, "conductivity_over_relaxation_time_by_axis_1e18_per_ohm_m_s": {"best conducting": {"300 K": [0.01, 0.1, 1.0, 8.6], "600 K": [0.006, 0.06, 0.6, 5.2], "900 K": [0.004, 0.04, 0.39, 3.5]}, "second": {"300 K": [0.0051, 0.051, 0.49, 3.7], "600 K": [0.0028, 0.028, 0.28, 2.4], "900 K": [0.002, 0.02, 0.19, 1.8]}, "third": {"300 K": [0.0014, 0.014, 0.14, 1.1], "600 K": [0.00083, 0.0083, 0.081, 0.71], "900 K": [0.0006, 0.006, 0.059, 0.54]}}, "fermi_level_below_the_valence_band_top_eV": {"300 K": [-0.16, -0.1, -0.04, 0.03], "600 K": [-0.38, -0.26, -0.14, -0.01], "900 K": [-0.61, -0.43, -0.25, -0.07]}, "conductivity_mass_in_electron_masses": {"300 K": [5.1, 5.1, 5.2, 6.3], "600 K": [8.7, 8.7, 8.8, 10], "900 K": [13, 13, 13, 15]}, "seebeck_mass_in_electron_masses": {"300 K": [5.8, 5.8, 5.8, 5.0], "600 K": [4.2, 4.2, 4.2, 3.7], "900 K": [3.4, 3.4, 3.4, 3.1]}, "highest_power_factor_over_relaxation_time_1e10_W_per_m_K2_s": {"300 K": 8.9, "600 K": 8.3, "900 K": 7.5}, "doping_at_that_power_factor_per_cm3": {"300 K": 5e+20, "600 K": 7e+20, "900 K": 1e+21}, "seebeck_coefficient_at_that_power_factor_microvolt_per_K": {"300 K": 186, "600 K": 198, "900 K": 201}, "gap_of_these_bands_eV": 7.34}, "ground_state": {"method": "r²SCAN", "program": "dft", "energy_above_hull_meV_per_atom": 8, "magnetic_order": "none"}, "notes_on_the_results": {"notes": ["The holes are so heavy that they may hop rather than move in bands, which the calculation assumes.", "The bands are r²SCAN's, corrected by a fit to HSE06's own levels at 37 k-points. Near the edges the fit misses a point that is left out of it by about 2 meV, on average.", "The bands have a gap of 7.34 eV, against a gap of 5.83 eV in r²SCAN with spin–orbit coupling.", "Within 0.3 eV of their top, the valence bands have maxima at a point near k = (0.5, 0, −0.63) (2 valleys), at a point near k = (0.19, 0, −0.25) (one valley, 0.12 eV lower) and at a point near k = (0.01, 0.49, −0.5) (2 valleys, 0.28 eV lower). Here k is in the reciprocal axes of the conventional cell. Valleys with a barrier of under 15 meV between them count as one.", "The remaining notes are on the crystal's structure and ground state.", "The crystal lies 8 meV per atom above another structure of this formula, one from the Materials Project in space group I-43d."]}, "run_times": {"this_property": ["r²SCAN+SOC single point with band energies, 4 runs (26 atoms, 36 k-points): from 33 s (bands at 8 k-points) to 2.2 min (bands at 79 k-points) on 16 vCPUs (Intel Xeon), summing to 4.6 min.", "Gaussian-process model of a hybrid's correction to the bands, 3 runs: 2 s each on 4 vCPUs (AMD EPYC), summing to 6 s.", "HSE06+SOC single point with band energies, 3 runs (26 atoms, 16 k-points, light settings): from 2.9 min (bands at 9 k-points) to 8.0 min (bands at 12 k-points) on 32 vCPUs, summing to 18 min.", "BoltzTraP2, band interpolation and Boltzmann transport (26 atoms, 40 bands, 80 irreducible k-points): 8 s on 4 vCPUs (AMD EPYC).", "BoltzTraP2, band interpolation and search for valleys (26 atoms, 40 bands, 80 irreducible k-points): 3 s on 4 vCPUs (AMD EPYC).", "Together these used 11 vCPU-hours."]}}